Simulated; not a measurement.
{"formula": "In8SbAs7", "space_group": "F-43m", "property": "surface energy and work function", "of": {"face": "(1 0 0)", "terminations": ["half a plane of In, with 4 As at 1.51 Å beneath it as cut", "half a plane of In, with SbAs3 at 1.56 Å beneath it as cut"]}, "method": {"name": "r²SCAN+rVV10 on a slab", "program": "dft", "known_error": "In our r²SCAN tests, work functions were 0.2 eV too low on average and up to 0.7 (37 faces of 16 crystals), and five elements' mean surface energies within 21% of measurement; compounds' are untested."}, "notes": ["The surface stress is rough: in our test on one face of a metal, it went from 0.8 to 1.9 N/m with the mesh and the thickness.", "The cut leaves half of one plane on each side, and a face that ends in a whole plane can have very different values.", "The cut breaks 9.3 In–As (2.63 to 2.66 Å) and 1.3 In–Sb (2.75 Å) bonds per nm², for the two new faces together.", "The slab's two sides differ, so its energy and stress are their means, and any pair of numbers is in the order of the terminations.", "The slab is bare and stoichiometric. A learned potential (PET-OMat) chose its cut and starting positions, from which r²SCAN+rVV10 relaxed it, with its middle held. A reconstruction may have been missed, and no other thickness was tried.", "The values leave out spin–orbit coupling."], "caution": "Some of these results are doubtful; see the notes after them.", "values": {"mean_surface_energy_J_per_m2": 0.81, "work_function_eV": null, "mean_tensile_surface_stress_averaged_over_directions_N_per_m": 0.4, "outer_atoms_move_out_from_slab_middle_A": [{"In": {"least": -1.29, "greatest": -1.13}}, {"In": -1.26}]}, "structure": {"cell": {"a": 12.278}, "sites": [["In", "16e", 0.1295, 0.1295, 0.1295], ["In", "16e", 0.6247, 0.6247, 0.6247], ["Sb", "4a", 0, 0, 0], ["As", "4b", 0.5, 0.5, 0.5], ["As", "24g", 0.5005, 0.25, 0.25]], "relaxed_in": "r²SCAN+rVV10", "starting_structure": "an ordered model of a disordered alloy, made by putting other elements into a structure from the Materials Project or the Crystallography Open Database and relaxing it with the learned potential PET-OMat", "slab": {"atoms": 32, "thickness_A": 12.3, "surface_cell": {"a": 8.68, "b": 8.68, "gamma": 90.0}}}, "ground_state": {"method": "r²SCAN+rVV10", "program": "dft", "energy_above_hull_meV_per_atom": 12, "magnetic_order": "none"}, "notes_on_the_results": {"notes": ["The crystal has next to no gap, but the slab has one of 1.02 eV, and its Fermi level is taken at the middle of that. So its levels are unreliable, and aren't given as values.", "Relaxing moves In atoms by up to 1.3 Å, so the values are of a face that has rearranged, and may no longer end as it was cut.", "The remaining notes are on the crystal's structure and ground state.", "The ground state's bands, in r²SCAN+rVV10, touch or overlap only slightly, and that functional can close a real gap."]}, "run_times": {"this_property": ["The learned potential PET-OMat, first guess at the structure, which DFT may not use (16 atoms): 13 s on 4 vCPUs (AMD EPYC).", "The learned potential PET-OMat, screening and relaxations of candidate slabs, 3 runs (at most 112 atoms): from 67 s (1 face) to 2.3 min (7 faces) on 16 vCPUs, summing to 4.8 min.", "r²SCAN+rVV10 relaxation in a fixed cell, 4 runs (cell with vacuum): from 37 s (32 atoms, 25 k-points, 7 steps) to 15 min (64 atoms, 15 k-points, 20 steps) on 16 vCPUs (AMD EPYC), summing to 17 min.", "r²SCAN+rVV10 single point, 8 runs: from 32 s (32 atoms, 49 k-points, cell with vacuum) to 4.2 min (64 atoms, 28 k-points, cell with vacuum) on 16 vCPUs (AMD EPYC), summing to 15 min.", "r²SCAN+rVV10 single point with band energies, 2 runs (cell with vacuum): 86 s (32 atoms, 49 k-points, bands at 16 k-points) and 2.4 min (48 atoms, 35 k-points, bands at 14 k-points) on 16 vCPUs (AMD EPYC).", "Together these used 11 vCPU-hours.", "These runs were for 4 cuts of its faces together."]}}